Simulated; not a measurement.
{"series": "A film of polar (Pca2₁) Hf₀.₅Zr₀.₅O₂, at the polar bulk's lattice, between Cu(111) electrodes", "what_changes": "the film's orientation", "about": "These values are gathered from the members' own records, and the series may have further members that aren't given here. A pair of members is compared in the methods that have both. The methods disagree on it if two put it in opposite orders, each by more than any stated margin, and it's otherwise too close to tell if one is within that margin. Signs are counted likewise. A percentage is null where the mean size is within the margin. Agreement between methods doesn't show that they're right.", "quantities": [{"quantity": "the electron barrier at the top electrode, with the polarisation pointing towards it, with HSE06's band edges, in eV", "methods_and_checks": ["Each is a shorted, periodic stack at 0 K, relaxed in r²SCAN+rVV10 in VASP from one domain, with interfaces that the learned potential PET-MAD proposed. The other methods are single points on that structure. The electrodes are strained onto the film, by amounts and in cells that can differ between members. An alloy is one ordered arrangement. A stack with an electrode of pure Fe, Co or Ni has collinear spin, and any other has no spin, even if it's magnetic. A barrier is the distance from the Fermi level to the film's band edge, extrapolated to its outermost cations along the straight line of the electrostatic potential at its middle's atoms, whose slope is the field. In a polar (001) fluorite that line is fitted with a tail from each face, which falls to 31% a plane, so its field is the one that the middle would have without the faces' distortions. The values with HSE06's edges are r²SCAN+rVV10's, moved by HSE06's shift of the edge in the film's bulk, so for one bulk their changes are r²SCAN+rVV10's own. These ideal interfaces miss our marks against measured ones, which are rough, oxidised and full of defects. Our 52 barriers with HSE06's edges are a mean of 0.6 eV (28%) off, counting three that we couldn't calculate as wholly wrong, and their changes between electrodes 0.47 eV (94%), with 71% of signs right. In GaN the Fermi level always came out too near the valence band, by up to 1.2 eV. In our own tests, HSE06 in the whole stack differed from its edges alone by a mean of 0.15 eV, and by up to 0.7 (25%). An electrode twice as thick moved two stacks' barriers by up to 0.07 eV (3%), and Quantum ESPRESSO matched VASP's PBEsol barriers to a mean of 0.01 eV (under 1%). Faces of nearly the same energy can have very different barriers, and the search can miss a lower one. Between HfO₂, Hf₀.₅Zr₀.₅O₂ and ZrO₂ on one electrode, beyond the usual shift between those films, 30% of the barriers differed by over 0.25 eV (14% of their mean), and the worst by 2.5 eV, which can reverse the change on switching. So such a difference may come from the face that was found, and not from the film or electrode."], "members": [{"member": "(001), 8 cation planes thick", "note": "Its cell has 79 Å², with an electrode strained by up to 5%. The film is reconstructed at the face that the polarisation points towards, which can move a barrier by several tenths of an eV.", "HSE06's edges on r²SCAN+rVV10's line-up": 3.16}, {"member": "(111), 6 cation planes thick", "note": "Its cell has 45 Å², with an electrode strained by up to 6%.", "HSE06's edges on r²SCAN+rVV10's line-up": 1.97}]}, {"quantity": "the electron barrier at the top electrode, with the polarisation pointing towards it, in eV", "methods_and_checks": ["Each is a shorted, periodic stack at 0 K, relaxed in r²SCAN+rVV10 in VASP from one domain, with interfaces that the learned potential PET-MAD proposed. The other methods are single points on that structure. The electrodes are strained onto the film, by amounts and in cells that can differ between members. An alloy is one ordered arrangement. A stack with an electrode of pure Fe, Co or Ni has collinear spin, and any other has no spin, even if it's magnetic. A barrier is the distance from the Fermi level to the film's band edge, extrapolated to its outermost cations along the straight line of the electrostatic potential at its middle's atoms, whose slope is the field. In a polar (001) fluorite that line is fitted with a tail from each face, which falls to 31% a plane, so its field is the one that the middle would have without the faces' distortions. These ideal interfaces miss our marks against measured ones, which are rough, oxidised and full of defects. Our 52 barriers with HSE06's edges are a mean of 0.6 eV (28%) off, counting three that we couldn't calculate as wholly wrong, and their changes between electrodes 0.47 eV (94%), with 71% of signs right. In GaN the Fermi level always came out too near the valence band, by up to 1.2 eV. In our own tests, HSE06 in the whole stack differed from its edges alone by a mean of 0.15 eV, and by up to 0.7 (25%). An electrode twice as thick moved two stacks' barriers by up to 0.07 eV (3%), and Quantum ESPRESSO matched VASP's PBEsol barriers to a mean of 0.01 eV (under 1%). Faces of nearly the same energy can have very different barriers, and the search can miss a lower one. Between HfO₂, Hf₀.₅Zr₀.₅O₂ and ZrO₂ on one electrode, beyond the usual shift between those films, 30% of the barriers differed by over 0.25 eV (14% of their mean), and the worst by 2.5 eV, which can reverse the change on switching. So such a difference may come from the face that was found, and not from the film or electrode."], "members": [{"member": "(001), 8 cation planes thick", "note": "Its cell has 79 Å², with an electrode strained by up to 5%. The film is reconstructed at the face that the polarisation points towards, which can move a barrier by several tenths of an eV.", "r²SCAN+rVV10": 2.74, "PBEsol": 2.42, "LDA": 2.36, "RPBE": 2.49}, {"member": "(111), 6 cation planes thick", "note": "Its cell has 45 Å², with an electrode strained by up to 6%.", "r²SCAN+rVV10": 1.55, "PBEsol": 1.32, "LDA": 1.26, "RPBE": 1.37}], "agreement": {"margin": 0.05, "all methods": {"on_each_member's_sign": {"agree": 2, "disagree": 0}, "on_each_pair's_order": {"agree": 1, "disagree": 0}}, "PBEsol against r²SCAN+rVV10": {"on_each_member's_sign": {"agree": 2, "disagree": 0}, "on_each_pair's_order": {"agree": 1, "disagree": 0}, "mean_difference": -0.275, "mean_absolute_difference_as_percent_of_the_mean_size": 12.8, "mean_absolute_difference_in_changes_between_members_as_percent_of_their_mean_size": 7.6}, "LDA against r²SCAN+rVV10": {"on_each_member's_sign": {"agree": 2, "disagree": 0}, "on_each_pair's_order": {"agree": 1, "disagree": 0}, "mean_difference": -0.335, "mean_absolute_difference_as_percent_of_the_mean_size": 15.6, "mean_absolute_difference_in_changes_between_members_as_percent_of_their_mean_size": 7.6}, "RPBE against r²SCAN+rVV10": {"on_each_member's_sign": {"agree": 2, "disagree": 0}, "on_each_pair's_order": {"agree": 1, "disagree": 0}, "mean_difference": -0.215, "mean_absolute_difference_as_percent_of_the_mean_size": 10.0, "mean_absolute_difference_in_changes_between_members_as_percent_of_their_mean_size": 5.9}}}, {"quantity": "the electron barrier at the top electrode, with the polarisation pointing away from it, with HSE06's band edges, in eV", "methods_and_checks": ["Each is a shorted, periodic stack at 0 K, relaxed in r²SCAN+rVV10 in VASP from one domain, with interfaces that the learned potential PET-MAD proposed. The other methods are single points on that structure. The electrodes are strained onto the film, by amounts and in cells that can differ between members. An alloy is one ordered arrangement. A stack with an electrode of pure Fe, Co or Ni has collinear spin, and any other has no spin, even if it's magnetic. A barrier is the distance from the Fermi level to the film's band edge, extrapolated to its outermost cations along the straight line of the electrostatic potential at its middle's atoms, whose slope is the field. In a polar (001) fluorite that line is fitted with a tail from each face, which falls to 31% a plane, so its field is the one that the middle would have without the faces' distortions. The values with HSE06's edges are r²SCAN+rVV10's, moved by HSE06's shift of the edge in the film's bulk, so for one bulk their changes are r²SCAN+rVV10's own. These ideal interfaces miss our marks against measured ones, which are rough, oxidised and full of defects. Our 52 barriers with HSE06's edges are a mean of 0.6 eV (28%) off, counting three that we couldn't calculate as wholly wrong, and their changes between electrodes 0.47 eV (94%), with 71% of signs right. In GaN the Fermi level always came out too near the valence band, by up to 1.2 eV. In our own tests, HSE06 in the whole stack differed from its edges alone by a mean of 0.15 eV, and by up to 0.7 (25%). An electrode twice as thick moved two stacks' barriers by up to 0.07 eV (3%), and Quantum ESPRESSO matched VASP's PBEsol barriers to a mean of 0.01 eV (under 1%). Faces of nearly the same energy can have very different barriers, and the search can miss a lower one. Between HfO₂, Hf₀.₅Zr₀.₅O₂ and ZrO₂ on one electrode, beyond the usual shift between those films, 30% of the barriers differed by over 0.25 eV (14% of their mean), and the worst by 2.5 eV, which can reverse the change on switching. So such a difference may come from the face that was found, and not from the film or electrode."], "members": [{"member": "(001), 8 cation planes thick", "note": "Its cell has 79 Å², with an electrode strained by up to 5%. The film is reconstructed at the face that the polarisation points towards, which can move a barrier by several tenths of an eV.", "HSE06's edges on r²SCAN+rVV10's line-up": 2.31}, {"member": "(111), 6 cation planes thick", "note": "Its cell has 45 Å², with an electrode strained by up to 6%.", "HSE06's edges on r²SCAN+rVV10's line-up": 2.09}]}, {"quantity": "the electron barrier at the top electrode, with the polarisation pointing away from it, in eV", "methods_and_checks": ["Each is a shorted, periodic stack at 0 K, relaxed in r²SCAN+rVV10 in VASP from one domain, with interfaces that the learned potential PET-MAD proposed. The other methods are single points on that structure. The electrodes are strained onto the film, by amounts and in cells that can differ between members. An alloy is one ordered arrangement. A stack with an electrode of pure Fe, Co or Ni has collinear spin, and any other has no spin, even if it's magnetic. A barrier is the distance from the Fermi level to the film's band edge, extrapolated to its outermost cations along the straight line of the electrostatic potential at its middle's atoms, whose slope is the field. In a polar (001) fluorite that line is fitted with a tail from each face, which falls to 31% a plane, so its field is the one that the middle would have without the faces' distortions. These ideal interfaces miss our marks against measured ones, which are rough, oxidised and full of defects. Our 52 barriers with HSE06's edges are a mean of 0.6 eV (28%) off, counting three that we couldn't calculate as wholly wrong, and their changes between electrodes 0.47 eV (94%), with 71% of signs right. In GaN the Fermi level always came out too near the valence band, by up to 1.2 eV. In our own tests, HSE06 in the whole stack differed from its edges alone by a mean of 0.15 eV, and by up to 0.7 (25%). An electrode twice as thick moved two stacks' barriers by up to 0.07 eV (3%), and Quantum ESPRESSO matched VASP's PBEsol barriers to a mean of 0.01 eV (under 1%). Faces of nearly the same energy can have very different barriers, and the search can miss a lower one. Between HfO₂, Hf₀.₅Zr₀.₅O₂ and ZrO₂ on one electrode, beyond the usual shift between those films, 30% of the barriers differed by over 0.25 eV (14% of their mean), and the worst by 2.5 eV, which can reverse the change on switching. So such a difference may come from the face that was found, and not from the film or electrode."], "members": [{"member": "(001), 8 cation planes thick", "note": "Its cell has 79 Å², with an electrode strained by up to 5%. The film is reconstructed at the face that the polarisation points towards, which can move a barrier by several tenths of an eV.", "r²SCAN+rVV10": 1.88, "PBEsol": 1.61, "LDA": 1.57, "RPBE": 1.66}, {"member": "(111), 6 cation planes thick", "note": "Its cell has 45 Å², with an electrode strained by up to 6%.", "r²SCAN+rVV10": 1.66, "PBEsol": 1.44, "LDA": 1.39, "RPBE": 1.49}], "agreement": {"margin": 0.05, "all methods": {"on_each_member's_sign": {"agree": 2, "disagree": 0}, "on_each_pair's_order": {"agree": 1, "disagree": 0}}, "PBEsol against r²SCAN+rVV10": {"on_each_member's_sign": {"agree": 2, "disagree": 0}, "on_each_pair's_order": {"agree": 1, "disagree": 0}, "mean_difference": -0.245, "mean_absolute_difference_as_percent_of_the_mean_size": 13.8, "mean_absolute_difference_in_changes_between_members_as_percent_of_their_mean_size": 22.7}, "LDA against r²SCAN+rVV10": {"on_each_member's_sign": {"agree": 2, "disagree": 0}, "on_each_pair's_order": {"agree": 1, "disagree": 0}, "mean_difference": -0.29, "mean_absolute_difference_as_percent_of_the_mean_size": 16.4, "mean_absolute_difference_in_changes_between_members_as_percent_of_their_mean_size": 18.2}, "RPBE against r²SCAN+rVV10": {"on_each_member's_sign": {"agree": 2, "disagree": 0}, "on_each_pair's_order": {"agree": 1, "disagree": 0}, "mean_difference": -0.195, "mean_absolute_difference_as_percent_of_the_mean_size": 11.0, "mean_absolute_difference_in_changes_between_members_as_percent_of_their_mean_size": 22.7}}}, {"quantity": "the upward polarisation in the film's middle, as a share of the bulk's at the same strain, after relaxing from the upward state", "methods_and_checks": ["Each is a shorted, periodic stack at 0 K, relaxed in r²SCAN+rVV10 in VASP from one domain, with interfaces that the learned potential PET-MAD proposed. The other methods are single points on that structure. The electrodes are strained onto the film, by amounts and in cells that can differ between members. An alloy is one ordered arrangement. A stack with an electrode of pure Fe, Co or Ni has collinear spin, and any other has no spin, even if it's magnetic. The barriers' changes on switching also miss our mark. Eight are a mean of 0.7 eV (130%) from measured ones, which is worse than guessing no change. SrRuO₃'s screening length on BaTiO₃ is 2.1 and 3.4 times two measured ones. An electrode twice as thick moved two stacks' changes by 0.05 eV (14 and 10%). Faces of nearly the same energy can have very different barriers, and the search can miss a lower one. Between HfO₂, Hf₀.₅Zr₀.₅O₂ and ZrO₂ on one electrode, beyond the usual shift between those films, 30% of the barriers differed by over 0.25 eV (14% of their mean), and the worst by 2.5 eV, which can reverse the change on switching. So such a difference may come from the face that was found, and not from the film or electrode."], "members": [{"member": "(001), 8 cation planes thick", "note": "Its cell has 79 Å², with an electrode strained by up to 5%. The film is reconstructed at the face that the polarisation points towards, which can move a barrier by several tenths of an eV.", "r²SCAN+rVV10": 1.13}, {"member": "(111), 6 cation planes thick", "note": "Its cell has 45 Å², with an electrode strained by up to 6%.", "r²SCAN+rVV10": 0.95}]}, {"quantity": "the top electrode's electron barrier with the polarisation pointing away from it, less that with it pointing towards it, in eV", "methods_and_checks": ["Each is a shorted, periodic stack at 0 K, relaxed in r²SCAN+rVV10 in VASP from one domain, with interfaces that the learned potential PET-MAD proposed. The other methods are single points on that structure. The electrodes are strained onto the film, by amounts and in cells that can differ between members. An alloy is one ordered arrangement. A stack with an electrode of pure Fe, Co or Ni has collinear spin, and any other has no spin, even if it's magnetic. A barrier is the distance from the Fermi level to the film's band edge, extrapolated to its outermost cations along the straight line of the electrostatic potential at its middle's atoms, whose slope is the field. In a polar (001) fluorite that line is fitted with a tail from each face, which falls to 31% a plane, so its field is the one that the middle would have without the faces' distortions. A cubic electrode on a perovskite starts from one registry in both polarities, and otherwise each polarity has its own lowest interfaces. A change in their bonding can outweigh the imperfect screening, and reverse the sign. The barriers' changes on switching also miss our mark. Eight are a mean of 0.7 eV (130%) from measured ones, which is worse than guessing no change. SrRuO₃'s screening length on BaTiO₃ is 2.1 and 3.4 times two measured ones. An electrode twice as thick moved two stacks' changes by 0.05 eV (14 and 10%). Faces of nearly the same energy can have very different barriers, and the search can miss a lower one. Between HfO₂, Hf₀.₅Zr₀.₅O₂ and ZrO₂ on one electrode, beyond the usual shift between those films, 30% of the barriers differed by over 0.25 eV (14% of their mean), and the worst by 2.5 eV, which can reverse the change on switching. So such a difference may come from the face that was found, and not from the film or electrode."], "members": [{"member": "(001), 8 cation planes thick", "note": "Its cell has 79 Å², with an electrode strained by up to 5%. The film is reconstructed at the face that the polarisation points towards, which can move a barrier by several tenths of an eV.", "r²SCAN+rVV10": -0.86, "PBEsol": -0.81, "LDA": -0.79, "RPBE": -0.83}, {"member": "(111), 6 cation planes thick", "note": "Its cell has 45 Å², with an electrode strained by up to 6%.", "r²SCAN+rVV10": 0.11, "PBEsol": 0.12, "LDA": 0.13, "RPBE": 0.11}], "agreement": {"margin": 0.05, "all methods": {"on_each_member's_sign": {"agree": 2, "disagree": 0}, "on_each_pair's_order": {"agree": 1, "disagree": 0}}, "PBEsol against r²SCAN+rVV10": {"on_each_member's_sign": {"agree": 2, "disagree": 0}, "on_each_pair's_order": {"agree": 1, "disagree": 0}, "mean_difference": 0.03, "mean_absolute_difference_as_percent_of_the_mean_size": 6.2, "mean_absolute_difference_in_changes_between_members_as_percent_of_their_mean_size": 4.1}, "LDA against r²SCAN+rVV10": {"on_each_member's_sign": {"agree": 2, "disagree": 0}, "on_each_pair's_order": {"agree": 1, "disagree": 0}, "mean_difference": 0.045, "mean_absolute_difference_as_percent_of_the_mean_size": 9.3, "mean_absolute_difference_in_changes_between_members_as_percent_of_their_mean_size": 5.2}, "RPBE against r²SCAN+rVV10": {"on_each_member's_sign": {"agree": 2, "disagree": 0}, "on_each_pair's_order": {"agree": 1, "disagree": 0}, "mean_difference": 0.015, "mean_absolute_difference_as_percent_of_the_mean_size": 3.1, "mean_absolute_difference_in_changes_between_members_as_percent_of_their_mean_size": 3.1}}}, {"quantity": "the top electrode's effective screening length, in Å", "methods_and_checks": ["Each is a shorted, periodic stack at 0 K, relaxed in r²SCAN+rVV10 in VASP from one domain, with interfaces that the learned potential PET-MAD proposed. The other methods are single points on that structure. The electrodes are strained onto the film, by amounts and in cells that can differ between members. An alloy is one ordered arrangement. A stack with an electrode of pure Fe, Co or Ni has collinear spin, and any other has no spin, even if it's magnetic. A barrier is the distance from the Fermi level to the film's band edge, extrapolated to its outermost cations along the straight line of the electrostatic potential at its middle's atoms, whose slope is the field. In a polar (001) fluorite that line is fitted with a tail from each face, which falls to 31% a plane, so its field is the one that the middle would have without the faces' distortions. The effective screening length is ε₀ times the barrier's change on switching, over the displacement field's. A cubic electrode on a perovskite starts from one registry in both polarities, and otherwise each polarity has its own lowest interfaces. A change in their bonding can outweigh the imperfect screening, and reverse the sign. The barriers' changes on switching also miss our mark. Eight are a mean of 0.7 eV (130%) from measured ones, which is worse than guessing no change. SrRuO₃'s screening length on BaTiO₃ is 2.1 and 3.4 times two measured ones. An electrode twice as thick moved two stacks' changes by 0.05 eV (14 and 10%). Faces of nearly the same energy can have very different barriers, and the search can miss a lower one. Between HfO₂, Hf₀.₅Zr₀.₅O₂ and ZrO₂ on one electrode, beyond the usual shift between those films, 30% of the barriers differed by over 0.25 eV (14% of their mean), and the worst by 2.5 eV, which can reverse the change on switching. So such a difference may come from the face that was found, and not from the film or electrode."], "members": [{"member": "(001), 8 cation planes thick", "note": "Its cell has 79 Å², with an electrode strained by up to 5%. The film is reconstructed at the face that the polarisation points towards, which can move a barrier by several tenths of an eV.", "r²SCAN+rVV10": -0.059}, {"member": "(111), 6 cation planes thick", "note": "Its cell has 45 Å², with an electrode strained by up to 6%.", "r²SCAN+rVV10": 0.017}]}, {"quantity": "the field along the polarisation, in MV/cm", "methods_and_checks": ["Each is a shorted, periodic stack at 0 K, relaxed in r²SCAN+rVV10 in VASP from one domain, with interfaces that the learned potential PET-MAD proposed. The other methods are single points on that structure. The electrodes are strained onto the film, by amounts and in cells that can differ between members. An alloy is one ordered arrangement. A stack with an electrode of pure Fe, Co or Ni has collinear spin, and any other has no spin, even if it's magnetic. A barrier is the distance from the Fermi level to the film's band edge, extrapolated to its outermost cations along the straight line of the electrostatic potential at its middle's atoms, whose slope is the field. In a polar (001) fluorite that line is fitted with a tail from each face, which falls to 31% a plane, so its field is the one that the middle would have without the faces' distortions. A cubic electrode on a perovskite starts from one registry in both polarities, and otherwise each polarity has its own lowest interfaces. A change in their bonding can outweigh the imperfect screening, and reverse the sign. The barriers' changes on switching also miss our mark. Eight are a mean of 0.7 eV (130%) from measured ones, which is worse than guessing no change. SrRuO₃'s screening length on BaTiO₃ is 2.1 and 3.4 times two measured ones. An electrode twice as thick moved two stacks' changes by 0.05 eV (14 and 10%). Faces of nearly the same energy can have very different barriers, and the search can miss a lower one. Between HfO₂, Hf₀.₅Zr₀.₅O₂ and ZrO₂ on one electrode, beyond the usual shift between those films, 30% of the barriers differed by over 0.25 eV (14% of their mean), and the worst by 2.5 eV, which can reverse the change on switching. So such a difference may come from the face that was found, and not from the film or electrode."], "members": [{"member": "(001), 8 cation planes thick", "note": "Its cell has 79 Å², with an electrode strained by up to 5%. The film is reconstructed at the face that the polarisation points towards, which can move a barrier by several tenths of an eV.", "r²SCAN+rVV10": 4.92, "PBEsol": 4.66, "LDA": 4.55, "RPBE": 4.76}, {"member": "(111), 6 cation planes thick", "note": "Its cell has 45 Å², with an electrode strained by up to 6%.", "r²SCAN+rVV10": -0.77, "PBEsol": -0.84, "LDA": -0.91, "RPBE": -0.75}], "agreement": {"margin": 0.3, "all methods": {"on_each_member's_sign": {"agree": 2, "disagree": 0}, "on_each_pair's_order": {"agree": 1, "disagree": 0}}, "PBEsol against r²SCAN+rVV10": {"on_each_member's_sign": {"agree": 2, "disagree": 0}, "on_each_pair's_order": {"agree": 1, "disagree": 0}, "mean_difference": -0.165, "mean_absolute_difference_as_percent_of_the_mean_size": 5.8, "mean_absolute_difference_in_changes_between_members_as_percent_of_their_mean_size": 3.3}, "LDA against r²SCAN+rVV10": {"on_each_member's_sign": {"agree": 2, "disagree": 0}, "on_each_pair's_order": {"agree": 1, "disagree": 0}, "mean_difference": -0.255, "mean_absolute_difference_as_percent_of_the_mean_size": 9.0, "mean_absolute_difference_in_changes_between_members_as_percent_of_their_mean_size": 4.0}, "RPBE against r²SCAN+rVV10": {"on_each_member's_sign": {"agree": 2, "disagree": 0}, "on_each_pair's_order": {"agree": 1, "disagree": 0}, "mean_difference": -0.07, "mean_absolute_difference_as_percent_of_the_mean_size": 3.2, "mean_absolute_difference_in_changes_between_members_as_percent_of_their_mean_size": 3.2}}}]}